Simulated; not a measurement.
{"formula": "YCuSe2", "space_group": "C2/m", "property": "point defect", "of": {"defect": "Mg on Cu's site"}, "method": {"name": "r²SCAN supercell at one k-point, searched from several starting structures in PBEsol, corrected for its size, and set against HSE06's band edges", "program": "VASP 6.6.1, with our DFT code for the band edges and the permittivity, and pydefect 0.10.1 for the correction"}, "notes": ["Charges from +1 to −1 were calculated, in a supercell of 48 atoms whose images lie 9.6 Å apart. There, at one mean-value k-point, away from Γ, VASP relaxed ten defect structures with PBEsol, and then, with r²SCAN, the best at each charge that the defect held. A relaxation stops, often at its first step in the second functional, once it is predicted to gain under 4 meV more in the first or 8 meV in the second, and that gain is counted. One that runs out of steps may have up to 50 meV left. The size correction (after Kumagai and Oba) uses a static permittivity of 11.2 to 15.9 by axis.", "Only the nearest neighbours are listed, so longer bonds may be left out.", "The remaining notes are on the crystal's structure and ground state.", "r²SCAN puts Cu's and Ag's filled d levels too high, so such a compound's gap is typically 0.6 to 1.1 eV too narrow, and can close."], "caution": "Some of these results are doubtful; see the notes after them.", "structure": {"cell": {"a": 14.556, "b": 4.07, "c": 7.088, "beta": 117.98}, "sites": [["Y", "4i", 0.2496, 0, 0.255], ["Cu", "4i", 0.0642, 0, 0.4056], ["Se", "4i", 0.1267, 0, 0.7954], ["Se", "4i", 0.3805, 0, 0.7058]], "relaxed_in": "r²SCAN", "starting_structure": "a guess, made by putting other elements into another crystal's structure, and relaxing or resizing it with learned potentials"}, "values": {"host_band_gap_eV": 1.97, "stable_charges": [1, 0], "transition_levels": [{"charges": "+1/0", "above_valence_band_eV": 1.91, "below_conduction_band_eV": 0.06, "kind": "shallow donor"}], "formation_energy_with_fermi_level_at_valence_band_top_eV": {"+1": 0.16, "0": 2.07}, "formation_energy_with_fermi_level_in_mid_gap_eV": 1.15, "growth_for_these_energies": {"favours_the_defect": "most", "chemical_potentials_from_elements_at_0_K_eV": {"Mg": -2.47, "Cu": 0.0}, "in_equilibrium_with": ["elemental Cu", "solid Cu₃Se₂ from the Materials Project", "solid MgSe from the Materials Project"]}}, "ground_state": {"method": "r²SCAN", "program": "our DFT code", "energy_above_hull_meV_per_atom": 3, "magnetic_order": "none"}, "notes_on_the_results": {"notes": ["Aligned by the mean electrostatic potential, HSE06's valence-band top lies 0.46 eV below r²SCAN's, and its conduction-band bottom 0.09 eV above r²SCAN's, whose gap is 1.42 eV with the supercell's settings. Unless it is said below, a deep level stays put while those edges move, so its depth changes by that edge's shift.", "The level (+1/0) is shallow: no deeper state of its electron was found by a search that began in PBEsol, and a hydrogen-like model with a calculated band mass of 0.93 free-electron masses binds it by roughly 0.063 eV.", "At a charge of +1, it has 4 Se at 2.45 to 2.56 Å and 1 Cu at 2.85 Å, where Cu had 4 Se at 2.46 Å and 1 Cu at 2.76 Å.", "These energies put the crystal 3 meV per atom above its competing phases of other formulas, which is within the functional's error, so it is taken as level with them, which narrows the chemical potentials' range or fixes them.", "At a charge of −1 the extra electrons spread widely from each of the search's usual starting structures that settled in PBEsol, whose conduction band lies too low. So four distorted starting structures were relaxed again at a k-point where that band lies 0.23 eV higher. None gave a settled structure with those electrons localised in the gap. A DX centre isn't ruled out."], "on_the_method": {"known_error": "Twenty donors' levels were 0.15 eV from measured ones on average, but the seven deeper than 0.1 eV were 0.4 off and the worst 1.4; formation energies were 0.5 eV off for Schottky and Frenkel pairs, nearly all in halides, and a like calculation of neutral oxygen vacancies was 0.8 eV off."}}, "run_times": {"this_property": ["Our DFT code, r²SCAN single point (8 atoms, 48 k-points): 8 s on 4 vCPUs (Intel Xeon).", "Our DFT code, HSE06 single point with band energies (8 atoms, 108 k-points, bands at 2 k-points): 66 s on 16 vCPUs (AMD EPYC).", "Our DFT code, r²SCAN single point with band energies (8 atoms, 108 k-points, bands at 4 k-points): 11 s on 4 vCPUs (Intel Xeon).", "Our DFT code, r²SCAN DFPT Γ-point phonons, permittivity and Born charges with their ground state (8 atoms, 135 k-points, further k-points of its own for the field's response): 59 s on 16 vCPUs (AMD EPYC).", "pydefect, finite-size charge corrections, 9 runs: 2 s each on 4 vCPUs (AMD EPYC), summing to 18 s.", "Its runs, timed or not, include those on the perfect crystal, and any on an element, but not those behind its hull of competing phases."]}}